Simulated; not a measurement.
{"formula": "Ra2Pu2O7", "space_group": "Imma", "property": "electric field gradients and quadrupole couplings", "method": {"name": "r²SCAN+U (U = 1 eV on Pu)", "program": "dft", "known_error": "In our tests on 74 crystals, none a known magnet or with a U, 83 quadrupole couplings lay typically 10% from the measured ones, but small ones can be far off, and in four salts with nearly degenerate d orbitals Fe's Mössbauer splittings were mostly 1.6 to 3 times too large."}, "notes": ["The gradients are for atoms at rest. Vzz is the tensor's principal value of largest size. A coupling is the size of eQVzz/h, for the isotope's tabulated quadrupole moment Q (Stone, IAEA, INDC(NDS)-0833, 2021). A site's number counts its element's sites in the structure's order.", "Spin–orbit coupling is left out, which can move the gradients at and beside Pu. In our tests it moved some heavy elements' by next to nothing, and Bi's in Bi₂Se₃ by over half.", "We haven't compared a gradient at Ra1 and Ra2 with measurement, so the known error doesn't cover it.", "The gradients are those of the magnetic state, whose order, uneven filling of the orbitals or slight distortion can give a site a gradient or an asymmetry that the structure's symmetry forbids. Where it makes a site's atoms differ, the largest is given. An NQR line leaves out the hyperfine field of that order, which would split it.", "The remaining notes are on the crystal's structure and ground state.", "Nearly all the compounds of Ra from which the hull is built are copies of like elements' compounds, so a missing competing phase is likelier than usual.", "r²SCAN+U can choose the wrong magnetic order, or give one to a crystal that really has none."], "caution": "Some of these results are doubtful; see the notes after them.", "values": {"sites": {"Ra1": {"Vzz_1e21_V_per_m2": 25.8, "asymmetry": 0.3}, "Ra2": {"Vzz_1e21_V_per_m2": 38.1, "asymmetry": 0.52}, "Pu1": {"Vzz_1e21_V_per_m2": null}, "Pu2": {"Vzz_1e21_V_per_m2": null}, "O1": {"Vzz_1e21_V_per_m2": 2.52, "asymmetry": 0.53, "Vzz_axis": "along a", "isotope": "17O", "quadrupole_coupling_size_MHz": 1.56, "highest_NQR_line_MHz": 0.445}, "O2": {"Vzz_1e21_V_per_m2": 4.27, "asymmetry": 0.05, "Vzz_axis": "towards a neighbouring Pu", "isotope": "17O", "quadrupole_coupling_size_MHz": 2.64, "highest_NQR_line_MHz": 0.792}, "O3": {"Vzz_1e21_V_per_m2": 3.26, "asymmetry": 0.84, "Vzz_axis": "towards a neighbouring Pu", "isotope": "17O", "quadrupole_coupling_size_MHz": 2.02, "highest_NQR_line_MHz": 0.547}}}, "structure": {"cell": {"a": 8.241, "b": 11.352, "c": 8.299}, "sites": [["Ra", "4a", 0, 0, 0], ["Ra", "4c", 0.25, 0.25, 0.25], ["Pu", "4b", 0, 0, 0.5], ["Pu", "4d", 0.25, 0.25, 0.75], ["O", "4e", 0, 0.25, 0.8416], ["O", "8h", 0, 0.0916, 0.2918], ["O", "16j", 0.2026, 0.1194, 0.5707]], "relaxed_in": "r²SCAN+U (U = 1 eV on Pu)", "starting_structure": "a guess, made by putting other elements into another crystal's structure, with its cell estimated from like compounds, by learned potentials and a fit to DFT's volumes"}, "ground_state": {"method": "r²SCAN+U", "program": "dft", "energy_above_hull_meV_per_atom": 5, "magnetic_order": "ferromagnetic"}, "notes_on_the_results": {"notes": ["In 10²¹ V/m², Vzz comes out as +42.3 (asymmetry 0.20) at Pu1 and −20.2 (asymmetry 0.76) at Pu2. That isn't given as a value, since the f shell may be partly filled, and this calculation can't be relied on for which of its orbitals are filled.", "By Löwdin's projections, O1's p orbital along the axis of Vzz holds 1.53 electrons, and the two across it 1.64 each on average; O2's p orbital along the axis of Vzz holds 1.51 electrons, and the two across it 1.65 each on average; O3's p orbital along the axis of Vzz holds 1.52 electrons, and the two across it 1.64 each on average. These counts move charge from anions to cations, so they compare only between sites with like neighbours, and to about 0.03 electron. In our tests an imbalance of under 0.2 electron followed the gradient poorly.", "Where the asymmetry is near 1, Vzz's sign and axis say little.", "The remaining notes are on the crystal's structure and ground state.", "The ground state's moments on plutonium are the spins alone, without the orbital moments that spin–orbit coupling brings. The real moments on plutonium, and their order, may be quite different, or they may vanish.", "The electrons with a U may settle in several states, and this is the lowest that a search found in this cell."]}, "run_times": {"this_property": ["r²SCAN+U single point with electric field gradients (22 atoms, 128 k-points, spin-polarised): 78 s on 16 vCPUs (Intel Xeon).", "r²SCAN+U single point (22 atoms, 128 k-points, spin-polarised): 1.9 min on 16 vCPUs (Intel Xeon).", "Together these used 51 vCPU-minutes."]}}